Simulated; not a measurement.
{"formula": "CeSi", "space_group": "Pnma", "property": "plasma frequency and Fermi velocity", "method": {"name": "r²SCAN", "program": "The DFT code and BoltzTraP2 26.3.1", "known_error": "In our tests on 28 metals, its plasma frequencies missed the measured ones by 13% in the median and were mostly too high, most of all in the magnets Fe and FeSn, at 1.7 and 2.6 times the measured."}, "notes": ["BoltzTraP2 interpolated the bands from 1224 irreducible k-points. The sums over the Fermi surface are at 300 K, without spin–orbit coupling. The plasma frequency is Drude's, unscreened. All electrons are taken to have one mean free path λ, which isn't calculated. Correlations that make electrons heavier are left out.", "These are the figures of the magnetic order that is given, and can change much with that order.", "Where Ce's 4f states lie at the Fermi level, their correlation can make the real velocity and plasma frequency far lower.", "The remaining notes are on the crystal's structure and ground state.", "A real form can lie above another if it is made at high pressure or temperature. DFT can also misrank two forms, as r²SCAN puts rutile above anatase, and hcp Co above bcc.", "r²SCAN leaves the 4f electron of trivalent Ce at the Fermi level, which can make an insulator a metal. A partly filled 4f shell has several states in r²SCAN, and a calculation can end in one that is up to 0.1 eV per atom above the lowest.", "r²SCAN can give a metal moments that are too large, or that the real one lacks, and can choose the wrong order."], "caution": "The crystal's structure or ground state is in some doubt; see the notes after the results.", "values": {"plasma_frequency_eV": 2.42, "rms_fermi_velocity_1e5_m_per_s": 2.22, "resistivity_times_mean_free_path_1e-16_ohm_m2": 21.0, "lowest_plasma_frequency_eV": 2.17, "highest_plasma_frequency_eV": 2.85, "resistivity_times_mean_free_path_along_best_axis_1e-16_ohm_m2": 15.2, "resistivity_times_mean_free_path_along_worst_axis_1e-16_ohm_m2": 27.0, "spin_polarisation_of_current_percent": -39}, "structure": {"cell": {"a": 8.281, "b": 3.962, "c": 5.962}, "sites": [["Ce", "4c", 0.1795, 0.25, 0.1147], ["Si", "4c", 0.0334, 0.25, 0.6149]], "relaxed_in": "r²SCAN", "starting_structure": "a measured one from the Crystallography Open Database"}, "ground_state": {"method": "r²SCAN", "program": "dft", "energy_above_hull_meV_per_atom": 11, "magnetic_order": "ferromagnetic", "kind_of_order_is_decided_in_this_method": false}, "notes_on_the_results": {"notes": ["The plasma frequency is 2.85 eV along b, 2.19 along a and 2.17 along c, with a root mean square of 2.42.", "The resistivity times λ is 15.2 × 10⁻¹⁶ Ω m² along b, 24.9 along a and 27.0 along c, with a harmonic mean of 21.0.", "The mean plasma frequency is 1.33 eV for the majority spin and 2.02 eV for the minority spin, which add in squares. In these sums the two spins have 0.62 and 0.49 states per eV and atom, with root-mean-square velocities of 1.64 and 2.78 × 10⁵ m/s. With one relaxation time, the current's spin polarisation is 39%, in favour of the minority spin.", "The remaining notes are on the crystal's structure and ground state.", "The crystal lies 11 meV per atom above another structure of this formula, one built by analogy with a form of LaSi, in space group Cmcm.", "The magnetic order is undecided, since the lowest states are too close to rank with confidence."]}, "run_times": {"this_property": ["r²SCAN single point with band energies, 8 runs (8 atoms, 432 k-points, spin-polarised): from 2.2 min (bands at 84 k-points) to 3.7 min (bands at 612 k-points) on 16 vCPUs (AMD EPYC), summing to 23 min.", "BoltzTraP2, band interpolation and Boltzmann transport, 4 runs (8 atoms, 17 bands): from 6 s (462 irreducible k-points) to 10 s (1,224 irreducible k-points) on 4 vCPUs (AMD EPYC), summing to 31 s.", "Together these used 6.1 vCPU-hours."]}}